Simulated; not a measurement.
{"formula": "GaTe", "space_group": "P6_3/mmc", "property": "point defect", "of": {"defect": "F on Te's site"}, "method": {"name": "DD-RSH-CAM supercell at one k-point, with the atoms held where r²SCAN+rVV10 left them after a search in PBEsol, and corrected for its size", "program": "VASP 6.6.1, with our DFT code for the band gap and the permittivities, and pydefect 0.10.1 for the correction", "known_error": "Seventeen donors' levels were 0.19 eV from measured ones on average, but the six deeper than 0.1 eV were 0.4 off and the worst 1.7."}, "notes": ["Charges from +1 to −1 were calculated, in a supercell of 56 atoms whose images lie 10.8 Å apart. There, at one mean-value k-point, away from Γ, VASP relaxed nine defect structures with PBEsol, and then, with r²SCAN+rVV10, the best at each charge that the defect held. A relaxation stops, often at its first step in the second functional, once it is predicted to gain under 4 meV more in the first or 8 meV in the second, and that gain is counted. One that runs out of steps may have up to 50 meV left. The size correction (after Kumagai and Oba) uses a static permittivity of 7.1 to 11.5 by axis.", "Only the nearest neighbours are listed, so longer bonds may be left out.", "The remaining notes are on the crystal's structure and ground state.", "Without spin–orbit coupling, a narrow gap in r²SCAN+rVV10 of a compound of Sb, Te, Hg or Tl can be too wide as well as too narrow."], "caution": "Some of these results are doubtful; see the notes after them.", "structure": {"cell": {"a": 4.068, "c": 16.986}, "sites": [["Ga", "4f", "1/3", "2/3", 0.1786], ["Te", "4f", "1/3", "2/3", 0.6044]], "relaxed_in": "r²SCAN+rVV10", "starting_structure": "a calculated one from the Materials Project"}, "values": {"host_band_gap_eV": 1.11, "stable_charges": [1, 0, -1], "transition_levels": [{"charges": "+1/0", "above_valence_band_eV": 0.21, "below_conduction_band_eV": 0.9}, {"charges": "0/-1", "above_valence_band_eV": 0.36, "below_conduction_band_eV": 0.75}]}, "ground_state": {"method": "r²SCAN+rVV10", "program": "our DFT code", "energy_above_hull_meV_per_atom": 0, "magnetic_order": "none"}, "notes_on_the_results": {"notes": ["VASP then ran DD-RSH-CAM on three of the defect's structures and on the perfect cell, with the atoms held. Those are the states that were stable in r²SCAN or might become so, and the hybrid hasn't tested any other charge. The valence-band top is the perfect cell's highest level, moved by r²SCAN's step from its k-point to the true top, and the gap of 1.1 eV is DD-RSH-CAM's by our DFT code. These values leave out spin–orbit coupling, which narrows the ground state's gap by 0.09 eV. DD-RSH-CAM's share of exact exchange falls from 100% at short range to 12% at long range, which is the inverse of the crystal's electronic permittivity, and is half way between at 0.4 Å.", "As the Fermi level rises through the gap, the defect's charge goes from +1 to 0, then −1. (+1/0) lies 0.21 eV above the valence-band top and 0.90 eV below the conduction-band bottom. (0/−1) lies 0.36 eV above the valence-band top and 0.75 eV below the conduction-band bottom.", "Counting from the valence-band top, the study from r²SCAN+rVV10's energies, in HSE06's gap of 0.9 eV, has (+1/0) at 0.09 eV; (0/−1) at 0.17 eV. That puts (+1/0) 0.81 eV and (0/−1) 0.72 eV below HSE06's conduction-band bottom.", "At a charge of +1, it has 3 Ga at 2.20 to 2.27 Å, where Te had 3 Ga at 2.66 Å, and lies 0.9 Å off the site. At a charge of 0, with one unpaired electron and 40% of the atoms' spin on one Ga, it has 2 Ga at 1.97 to 2.01 Å, where Te had 3 Ga at 2.66 Å, and lies 1.2 Å off the site. At a charge of −1, it has 2 Ga at 1.96 to 2.03 Å, where Te had 3 Ga at 2.66 Å, and lies 1.2 Å off the site, and one Ga atom has moved 1.1 Å towards the defect's site.", "The charge 0 is stable by only 0.07 eV, which is within this method's error, so it may not be stable at all."]}, "run_times": {"this_property": ["Our DFT code, r²SCAN DFPT permittivity and Born charges with their ground state (8 atoms, 128 k-points, 432-point k-mesh for the density and further k-points of its own for the field's response): 80 s on 16 vCPUs (Intel Xeon).", "Our DFT code, RPA@r²SCAN dielectric matrix at one q-point with its ground state (8 atoms, 4 k-points, 1,015 empty bands, 150 eV screening cutoff): 17 s on 16 vCPUs (Intel Xeon).", "Our DFT code, DD-RSH-CAM single point (8 atoms, 98 k-points): 50 s on 16 vCPUs (AMD EPYC).", "Our DFT code, DD-RSH-CAM's screened stand-in single point with band energies (8 atoms, 98 k-points, bands at 1 k-point): 54 s on 16 vCPUs (AMD EPYC).", "Our DFT code, r²SCAN single point, 2 runs (8 atoms): 8 s (72 k-points) and 10 s (243 k-points) on 4 vCPUs (AMD EPYC).", "Our DFT code, r²SCAN single point with band energies, 4 runs (8 atoms): from 7 s (98 k-points, bands at 4 k-points) to 18 s (128 k-points, bands at 79 k-points) on 4 vCPUs (AMD EPYC), summing to 44 s.", "Our DFT code, HSE06 single point with band energies (8 atoms, 98 k-points, bands at 1 k-point): 41 s on 16 vCPUs (AMD EPYC).", "Our DFT code, r²SCAN DFPT Γ-point phonons, permittivity and Born charges with their ground state (8 atoms, 128 k-points, 432-point k-mesh for the density and further k-points of its own for the field's response): 47 s on 16 vCPUs (AMD EPYC).", "pydefect, finite-size charge corrections, 10 runs: 2 to 3 s each on 4 vCPUs (Intel Xeon), summing to 22 s.", "Its runs, timed or not, include those on the perfect crystal, and the semilocal search for the defect's structures."]}}